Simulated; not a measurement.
{"formula": "LiCrAmF6", "space_group": "P2_1/c", "property": "band gap", "method": {"name": "HSE06, without phonons or spin–orbit coupling", "program": "our DFT code", "known_error": "We have no test on such magnets, and in our tests on four magnetic dioxides of actinides HSE06 missed the measured gap by 0.3 eV on average."}, "notes": ["With americium this gap may depend on the code: in our one test, of its diiodide, VASP's was 0.4 eV narrower than our DFT code's.", "HSE06 can hold up moments and open a false gap in a compound that is really a metal, as many with one d electron or a mixed valence are.", "HSE06 with spin–orbit coupling isn't set up here for magnets.", "Spin–orbit coupling, which is left out, splits a partly filled f shell, and may change this gap markedly.", "Coordinates of k are in the reciprocal axes of the conventional cell.", "The remaining notes are on the crystal's structure and ground state.", "Nearly all the compounds of Am from which the hull is built are copies of like elements' compounds, so a missing competing phase is likelier than usual.", "A partly filled 5f shell has several states in r²SCAN, and a calculation can end in one that is up to 0.1 eV per atom above the lowest, with another gap and another ranking of the magnetic orders. An order of the 5f electrons can distort a crystal far more here than it really does: in our tests it strained a cubic one by 3.5%. In our tests against measurement, r²SCAN bound trivalent americium too weakly, by about 0.8 eV for each Am atom, and tetravalent by 0.4. So it can make americium divalent where it really isn't.", "The ground state's moments on americium are the spins alone, without the orbital moments that spin–orbit coupling brings. In trivalent americium, the usual kind, the orbital moment cancels the spin, so americium may really have no moment.", "r²SCAN puts the filled 5f levels of americium too high and the empty ones too low, so the real gap may be much wider than r²SCAN's, as it was by 1.5 to 2 eV in our tests of three dioxides.", "r²SCAN+U can choose the wrong magnetic order, or give one to a crystal that really has none."], "caution": "The crystal's structure or ground state is in some doubt; see the notes after the results.", "values": {"band_gap_eV": 0.46, "gap_type": "direct", "valence_top_at": "zone-boundary point k = (0.5, 0, 0)", "conduction_bottom_at": "zone-boundary point k = (0.5, 0, 0)", "least_direct_gap_eV": 0.46, "band_gap_with_spin_orbit_eV": null, "sizes_of_the_largest_moments_within_atomic_spheres_μB": {"Am": 5.94, "Cr": 2.73}}, "structure": {"cell": {"a": 5.35, "b": 8.667, "c": 10.17, "beta": 93.09}, "sites": [["Li", "4e", 0.2037, 0.0803, 0.2603], ["Cr", "4e", 0.2931, 0.0827, 0.7406], ["Am", "4e", 0.2529, 0.7003, 0.5017], ["F", "4e", 0.0281, 0.0454, 0.8649], ["F", "4e", 0.0939, 0.2366, 0.6375], ["F", "4e", 0.1314, 0.5892, 0.1463], ["F", "4e", 0.3949, 0.2406, 0.3493], ["F", "4e", 0.4059, 0.5958, 0.86], ["F", "4e", 0.4735, 0.0402, 0.1318]], "relaxed_in": "r²SCAN+U (U = 1 eV on Cr)", "starting_structure": "a guess, made by putting other elements into another crystal's structure, with its cell estimated from like compounds, by learned potentials and a fit to DFT's volumes"}, "ground_state": {"method": "r²SCAN+U", "program": "our DFT code", "energy_above_hull_meV_per_atom": 53, "band_gap_eV": 0.18, "band_gap_with_spin_orbit_eV": 0.0, "magnetic_order": "ferromagnetic"}, "notes_on_the_results": {"notes": ["Both edges belong to the majority spin.", "The remaining notes are on the crystal's structure and ground state.", "The crystal's relaxation began in space group P-31c with 18 atoms in the primitive cell, and didn't keep that symmetry.", "The lowest calculated mixture of competing phases rests on the fitted energy of Cr, with which that metal's compounds are usually off by 0.1 eV for each of its atoms, and seldom by over 0.3. Alloys and other metal-rich compounds of Cr are left out in r²SCAN+U, and one of them might lower the mixture."]}, "run_times": {"this_property": ["Our DFT code, HSE06 single point with band energies, 3 runs (36 atoms, 16 k-points, bands at 5 k-points, spin-polarised): 40 to 75 min each on 16 vCPUs (Intel Xeon), summing to 2.8 h.", "Our DFT code, PBEsol+U single point, 2 runs (36 atoms, 6 k-points, spin-polarised): 41 to 59 s each on 4 vCPUs (Intel Xeon).", "Our DFT code, PBEsol+U search for the lowest filling of the orbitals (36 atoms, 6 k-points, spin-polarised, light settings): 11 min on 4 vCPUs (Intel Xeon).", "Together these used 46 vCPU-hours."]}}